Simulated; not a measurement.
{"formula": "MgPd8In2", "space_group": "C2/m", "property": "orbital make-up of the electronic states", "method": {"name": "r²SCAN, with Löwdin's projections of the states", "program": "our DFT code", "known_error": "In our tests on 61 crystals, our DFT code and VASP agreed within 0.05 eV on a centre and 1 point on a share nine times in ten, but another choice of orbitals often changes a share by 10 to 60% of itself, and typically moves a centre by 0.1 eV, or by 0.3 for an early metal's d and 0.7 for a metal's p."}, "notes": ["Our DFT code projects the states on free atoms' orbitals, made orthogonal by Löwdin's method, and our own script averages over energy, so counts and shares are approximate.", "A shell's centre is the mean energy of the middle 80% of its filled states, over all its element's atoms, and its marks are the means around their 10% and 90% points. Its count includes its share of the bonds, so a formally empty shell has one too.", "Energies are from the Fermi level, and states are counted down to −12 eV, or −17 for In 5s and In 5p. A shell may have gaps between its marks, so its centre is a mean and needn't be a level. Weight in a distant band can pull a mark far out, and the centre too.", "Densities of states are of both spins, and are converged to about 5%, except beside narrow peaks and in dips. Those at the Fermi level are averaged over about 0.1 eV, so beside a steep edge they take in its tail.", "The rest of the states lies in shells that aren't named, such as most elements' outer s, or in no orbital, as between the atoms. Most metals' empty p shells aren't projected on, so their neighbours' counts and shares take in part of that weight.", "These states are calculated without spin–orbit coupling, which would split In 5p."], "structure": {"cell": {"a": 14.108, "b": 4.099, "c": 6.331, "beta": 107.13}, "sites": [["Mg", "2a", 0, 0, 0], ["Pd", "4i", 0.0937, 0, 0.4553], ["Pd", "4i", 0.1754, 0, 0.9122], ["Pd", "4i", 0.3595, 0, 0.811], ["Pd", "4i", 0.461, 0, 0.2739], ["In", "4i", 0.2789, 0, 0.3419]], "relaxed_in": "r²SCAN", "starting_structure": "a calculated one from the Alexandria database"}, "values": {"filled_shells": {"Pd 4d": {"electrons_per_atom": 9.4, "centre_eV": -2.63, "lower_mark_eV": -4.4, "upper_mark_eV": -0.9}, "In 5s": {"electrons_per_atom": 1.1, "centre_eV": -6.4, "lower_mark_eV": -8.5, "upper_mark_eV": -1.9}, "In 5p": {"electrons_per_atom": 2.0, "centre_eV": -3.74, "lower_mark_eV": -6.5, "upper_mark_eV": -0.9}}, "states_at_the_fermi_level_per_eV_per_atom": 0.35, "mean_states_per_eV_per_atom_in_ranges_from_the_fermi_level": {"−1.5 to 0 eV": 1.12, "−0.3 to 0 eV": 0.41, "0 to 0.3 eV": 0.33, "0 to 1.5 eV": 0.34}, "shares_at_the_fermi_level_percent": {"Pd 4d": 60, "In 5p": 16, "In 5s": 3, "the rest": 20}, "states_at_the_fermi_level_per_eV_per_atom_of_its_element": {"Pd 4d": 0.29, "In 5s": 0.063, "In 5p": 0.3}}, "ground_state": {"method": "r²SCAN", "program": "our DFT code", "energy_above_hull_meV_per_atom": 46, "magnetic_order": "none"}, "notes_on_the_results": {"notes": ["Within 1.5 eV of the Fermi level the density of states, per eV and atom and averaged over about 0.1 eV, is highest (1.98) at the lower end of that range. Within 1.5 eV of the Fermi level it is lowest (0.28) at the upper end of that range."]}, "run_times": {"this_property": ["Our DFT code, r²SCAN single point with density of states (11 atoms, 486 k-points, 3,179-point k-mesh for the density of states): 2.2 min on 16 vCPUs (Intel Xeon)."]}}